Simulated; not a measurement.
{"material": "AlN with Mg on 12.5% of the cation sites and Zr on 12.5% of the cation sites, stress-free", "series": ["AlN with 6 Mg on cation sites and 6 X on cation sites, in a cell of 48 formula units, stress-free: the element X changes", "AlN with n Mg on cation sites and n Zr on cation sites, in a cell of 48 formula units, stress-free: the number n changes", "AlN with 6 X on cation sites and 6 Zr on cation sites, in a cell of 48 formula units, stress-free: the element X changes", "AlN with 6 Mg on cation sites and 6 Zr on cation sites, in a cell of 48 formula units, stress-free: the dopants' arrangement changes"], "method": "Plane-wave PAW DFT in our DFT code, with static nuclei, in a neutral periodic cell of 48 formula units, Al36Mg6Zr6N48. Structures were searched with the learned potential PET-MAD, which also proposed the steps, and relaxed on r²SCAN+rVV10's forces at the k-point (¼, ¼, ¼). Values in r²SCAN, PBEsol and LDA are each relaxed again in that functional, on its own lattice, and HSE06's are single points on the r²SCAN+rVV10 structures. Energies, gaps and charges are taken on four k-points that include Γ, after a search for lower electronic states, which also tries spin in the main method, and in the others if the gap is narrow. A gap is between the last filled and the first empty level there, a defect's included. The smooth cutoff is centred at 570 eV, or 510 eV in HSE06. The cell's size and c/a are free, and it keeps its hexagonal or cubic shape. The cations are in one fixed quasi-random arrangement. Coordinations are Hoppe's effective ones, with their weighted bond lengths. The layered structure is the wurtzite's own cell, relaxed with each column's mean buckling held at zero, so it needn't be a minimum. Rock salt and zinc blende have a quasi-random arrangement of their own. Two cells' levels are lined up by the mean electrostatic potential at their N atoms. There is no vibrational, surface or interface energy.", "known_errors": ["The checks against measurements give mean differences, for r²SCAN+rVV10 unless another method is named. Our marks were set beforehand. A value's is in brackets, and changes between compositions or stresses have to be within 50% of their size, with 80% going the right way.", "The lattice constant a, against AlScN and GaScN films: 0.8% off on 13 values (mark 1%); the changes are 31% off; 9 of 9 go the right way. This met our marks.", "The ratio c/a, against AlScN, AlBN, GaScN and ZnMgO films: 0.9% off on 20 values (mark 1.5%); the changes are 33% off; 12 of 12 go the right way. This met our marks.", "The HSE06 gap, against AlScN, AlBN, AlYN and ZnMgO films: 12% off on 13 values (mark 10%); the changes are 39% off; 7 of 8 go the right way. This missed our marks.", "The dopant's share past which rock salt is lower than wurtzite, against where it first appears in films: 33% off on 4 values (mark 25%). This missed our marks. It's 49% against 35 to 40% in AlScN, 37% against 58% in ZnMgO, and 19% against 30% in AlCrN.", "Other dopants weren't checked, nor the effects of vacancies or strain.", "VASP's r²SCAN+rVV10 differs by 1% on 7 energies (of 339 meV per formula unit on average).", "In undoped crystals, on 33 energies (of 350 meV per formula unit on average), the differences from the RPA are 3% for r²SCAN+rVV10, 5% for r²SCAN, 9% for PBEsol, 6% for LDA and 4% for HSE06.", "A doped cell's stress-free phases are searched twice, the second time harder. So a lower form may remain.", "Another quasi-random arrangement of the dopants changed 36 energies between phases by 5% on average, and 27 meV per formula unit at most."], "energy_over_the_wurtzite_phase_meV_per_formula_unit": {"layered hexagonal (held flat)": {"r²SCAN+rVV10": 116.9, "r²SCAN": 126.6, "PBEsol": 84.2, "LDA": 78.7, "HSE06": 113.4, "methods_agree_on_the_sign": "yes"}, "rock salt": {"r²SCAN+rVV10": 171.9, "r²SCAN": 214.6, "PBEsol": 89.5, "LDA": 73.1, "HSE06": 168.2, "methods_agree_on_the_sign": "yes"}, "zinc blende": {"r²SCAN+rVV10": 56.1, "r²SCAN": 55.6, "PBEsol": 52.0, "LDA": 53.9, "HSE06": 60.9, "methods_agree_on_the_sign": "yes"}}, "lowest_of_these": {"r²SCAN+rVV10": "wurtzite", "r²SCAN": "wurtzite", "PBEsol": "wurtzite", "LDA": "wurtzite", "HSE06": "wurtzite"}, "changes": {"from": "AlN, stress-free", "the layered hexagonal (held flat) phase's energy over the wurtzite phase's, in meV per formula unit": {"r²SCAN+rVV10": -100.5, "r²SCAN": -100.8, "PBEsol": -100.5, "LDA": -102.5, "HSE06": -102.5, "methods_agree_on_the_sign": "yes"}, "the rock salt phase's energy over the wurtzite phase's, in meV per formula unit": {"r²SCAN+rVV10": -129.0, "r²SCAN": -127.6, "PBEsol": -119.2, "LDA": -120.9, "HSE06": -122.2, "methods_agree_on_the_sign": "yes"}, "the zinc blende phase's energy over the wurtzite phase's, in meV per formula unit": {"r²SCAN+rVV10": 8.2, "r²SCAN": 7.3, "PBEsol": 7.5, "LDA": 8.8, "HSE06": 8.6, "methods_agree_on_the_sign": "yes"}, "the wurtzite phase's gap, in eV": {"r²SCAN+rVV10": -2.67, "r²SCAN": -2.67, "PBEsol": -2.24, "LDA": -2.59, "HSE06": -2.62, "methods_agree_on_the_sign": "yes"}, "the wurtzite phase's last filled and first empty levels, in eV": {"HSE06": [0.97, -1.64]}}, "phases": {"wurtzite": {"search": "PET-MAD relaxed 51 starts, of which 51 kept this phase, and r²SCAN+rVV10 refined 2.", "r²SCAN+rVV10": {"a_A": 3.215, "c_A": 5.002, "c_over_a": 1.556, "mean_u": 0.3905, "least_and_most_buckling_of_a_column_A": [0.3, 0.65], "volume_per_cation_site_A3": 22.38, "by_element": {"Al": {"coordination": 3.9, "bond_A": 1.899, "bader_charge_e": 2.5}, "Zr": {"coordination": 4.0, "bond_A": 2.06, "bader_charge_e": 2.29}, "Mg": {"coordination": 3.9, "bond_A": 2.058, "bader_charge_e": 1.7}, "N": {"coordination": 3.8, "bond_A": 1.927, "bader_charge_e": -2.37}}}, "r²SCAN": {"a_A": 3.218, "c_A": 5.014}, "PBEsol": {"a_A": 3.223, "c_A": 4.999}, "LDA": {"a_A": 3.199, "c_A": 4.952}, "gap_eV": {"r²SCAN+rVV10": 2.22, "r²SCAN": 2.23, "PBEsol": 1.87, "LDA": 1.83, "HSE06": 3.01}}, "layered hexagonal (held flat)": {"r²SCAN+rVV10": {"a_A": 3.382, "c_A": 4.273, "c_over_a": 1.263, "mean_u": 0.5, "least_and_most_buckling_of_a_column_A": [0.0, 0.0], "volume_per_cation_site_A3": 21.16, "by_element": {"Al": {"coordination": 4.5, "bond_A": 1.956, "bader_charge_e": 2.52}, "Zr": {"coordination": 4.7, "bond_A": 2.095, "bader_charge_e": 2.31}, "Mg": {"coordination": 4.8, "bond_A": 2.098, "bader_charge_e": 1.71}, "N": {"coordination": 4.5, "bond_A": 1.985, "bader_charge_e": -2.39}}}, "r²SCAN": {"a_A": 3.386, "c_A": 4.28}, "PBEsol": {"a_A": 3.392, "c_A": 4.264}, "LDA": {"a_A": 3.367, "c_A": 4.225}, "gap_eV": {"r²SCAN+rVV10": 1.85, "r²SCAN": 1.87, "PBEsol": 1.52, "LDA": 1.48, "HSE06": 2.61}, "last_filled_and_first_empty_levels'_shifts_from_the_wurtzite_phase_eV": {"HSE06": [0.45, 0.05]}}, "rock salt": {"search": "PET-MAD relaxed 51 starts, of which 51 kept this phase, and r²SCAN+rVV10 refined 2.", "r²SCAN+rVV10": {"a_A": 4.167, "volume_per_cation_site_A3": 18.09, "by_element": {"Al": {"coordination": 5.8, "bond_A": 2.049, "bader_charge_e": 2.53}, "Zr": {"coordination": 5.9, "bond_A": 2.153, "bader_charge_e": 2.36}, "Mg": {"coordination": 5.8, "bond_A": 2.142, "bader_charge_e": 1.71}, "N": {"coordination": 5.8, "bond_A": 2.071, "bader_charge_e": -2.41}}}, "r²SCAN": {"a_A": 4.172}, "PBEsol": {"a_A": 4.172}, "LDA": {"a_A": 4.138}, "gap_eV": {"r²SCAN+rVV10": 2.07, "r²SCAN": 2.1, "PBEsol": 1.61, "LDA": 1.58, "HSE06": 2.78}, "last_filled_and_first_empty_levels'_shifts_from_the_wurtzite_phase_eV": {"HSE06": [0.0, -0.23]}}, "zinc blende": {"search": "PET-MAD relaxed 51 starts, of which 51 kept this phase, and r²SCAN+rVV10 refined 2.", "r²SCAN+rVV10": {"a_A": 4.483, "volume_per_cation_site_A3": 22.52, "by_element": {"Al": {"coordination": 4.0, "bond_A": 1.903, "bader_charge_e": 2.49}, "Zr": {"coordination": 4.0, "bond_A": 2.052, "bader_charge_e": 2.25}, "Mg": {"coordination": 4.0, "bond_A": 2.058, "bader_charge_e": 1.69}, "N": {"coordination": 3.9, "bond_A": 1.931, "bader_charge_e": -2.36}}}, "r²SCAN": {"a_A": 4.489}, "PBEsol": {"a_A": 4.49}, "LDA": {"a_A": 4.454}, "gap_eV": {"r²SCAN+rVV10": 2.51, "r²SCAN": 2.53, "PBEsol": 2.09, "LDA": 2.09, "HSE06": 3.21}, "last_filled_and_first_empty_levels'_shifts_from_the_wurtzite_phase_eV": {"HSE06": [-0.35, -0.14]}}}, "r²SCAN+rVV10_structure_of_the_wurtzite_phase": {"cell_A": [[9.644, 0.0, 0.0], [0.0, 11.136, 0.0], [0.0, 0.0, 10.004]], "fractional_positions": {"Al": "0.9965 0.0051 0.9988; 0.1609 0.2494 0.0009; 0.0019 0.1613 0.2523; 0.1627 0.4090 0.2492; 0.9967 0.9995 0.5027; 0.1590 0.2476 0.5040; 0.9988 0.1679 0.7500; 0.1595 0.4119 0.7530; 0.9995 0.4982 0.9957; 0.0021 0.6728 0.2577; 0.1623 0.9263 0.2584; 0.9951 0.4995 0.5082; 0.1590 0.7579 0.5141; 0.9901 0.6635 0.7455; 0.1655 0.9258 0.7447; 0.3303 0.1688 0.2583; 0.5020 0.4043 0.2551; 0.5061 0.2442 0.5105; 0.3312 0.4932 0.0023; 0.5046 0.7554 0.9907; 0.5025 0.9297 0.2576; 0.5059 0.7581 0.5110; 0.4995 0.9164 0.7506; 0.8367 0.2435 0.9950; 0.6676 0.1573 0.2575; 0.6707 0.9961 0.5031; 0.8342 0.2445 0.5066; 0.6731 0.1613 0.7451; 0.8342 0.4140 0.7537; 0.6655 0.5026 0.9909; 0.8341 0.7534 0.9949; 0.8370 0.9244 0.2533; 0.6742 0.4997 0.5135; 0.8362 0.7542 0.5065; 0.6724 0.6701 0.7519; 0.8372 0.9179 0.7515", "Zr": "0.1560 0.7569 0.9750; 0.5029 0.2478 0.9874; 0.3290 0.6719 0.2340; 0.3299 0.4936 0.4957; 0.8369 0.4110 0.2429; 0.6698 0.6740 0.2456", "Mg": "0.3350 0.0020 0.0000; 0.3339 0.0000 0.4943; 0.3290 0.1622 0.7402; 0.5037 0.4165 0.7453; 0.3378 0.6676 0.7487; 0.6715 0.9923 0.9965", "N": "0.0001 0.0029 0.1914; 0.1600 0.2490 0.1935; 0.9965 0.1642 0.4413; 0.1450 0.4120 0.4367; 0.9971 0.0049 0.6911; 0.1495 0.2560 0.6894; 0.9994 0.1689 0.9420; 0.1632 0.4175 0.9466; 0.0126 0.5104 0.1886; 0.1519 0.7624 0.1906; 0.9989 0.6642 0.4480; 0.1487 0.9111 0.4434; 0.9969 0.4987 0.6968; 0.1508 0.7542 0.7079; 0.9806 0.6551 0.9360; 0.1546 0.9302 0.9353; 0.3311 0.0035 0.2157; 0.5046 0.2438 0.2023; 0.3319 0.1889 0.4456; 0.5203 0.4125 0.4450; 0.3337 0.9847 0.6956; 0.5149 0.2423 0.6958; 0.3205 0.1769 0.9484; 0.4991 0.4295 0.9514; 0.3336 0.4834 0.2045; 0.5010 0.7682 0.1857; 0.3314 0.6802 0.4482; 0.5169 0.9105 0.4416; 0.3175 0.4927 0.6921; 0.5154 0.7507 0.6948; 0.3407 0.6601 0.9747; 0.4999 0.9077 0.9358; 0.6705 0.9988 0.2039; 0.8336 0.2352 0.1894; 0.6714 0.1638 0.4466; 0.8336 0.4147 0.4495; 0.6728 0.9968 0.6930; 0.8354 0.2512 0.6943; 0.6836 0.1657 0.9329; 0.8329 0.4136 0.9537; 0.6551 0.4952 0.1864; 0.8482 0.7581 0.1897; 0.6707 0.6642 0.4506; 0.8356 0.9145 0.4436; 0.6831 0.5079 0.6991; 0.8340 0.7523 0.6934; 0.6700 0.6680 0.9514; 0.8504 0.9091 0.9389"}}, "run_times": ["one phase's search with PET-MAD, and its r²SCAN+rVV10 relaxations in our DFT code (96 atoms): 171 s on 4 vCPUs (AMD EPYC).", "one phase's search with PET-MAD, and its r²SCAN+rVV10 relaxations in our DFT code, 5 runs (96 atoms): 128 to 264 s each on 8 vCPUs (AMD EPYC).", "one route's r²SCAN+rVV10 relaxations and elastic bands in our DFT code, with starts and steps from PET-MAD (96 atoms): 1,036 s on 8 vCPUs (AMD EPYC).", "r²SCAN+rVV10 single points in our DFT code, with a search for lower electronic states and Bader charges (96 atoms): 251 s on 16 vCPUs (AMD EPYC).", "the phases, bands and saddle relaxed again in r²SCAN, in our DFT code, with steps from PET-MAD (96 atoms): 721 s on 8 vCPUs (AMD EPYC).", "r²SCAN single points in our DFT code, with a search for lower electronic states (96 atoms): 144 s on 16 vCPUs (AMD EPYC).", "the phases, bands and saddle relaxed again in PBEsol, in our DFT code, with steps from PET-MAD (96 atoms): 659 s on 8 vCPUs (AMD EPYC).", "PBEsol single points in our DFT code, with a search for lower electronic states (96 atoms): 59 s on 16 vCPUs (AMD EPYC).", "the phases, bands and saddle relaxed again in LDA, in our DFT code, with steps from PET-MAD (96 atoms): 355 s on 8 vCPUs (AMD EPYC).", "LDA single points in our DFT code, with a search for lower electronic states (96 atoms): 40 s on 16 vCPUs (AMD EPYC).", "HSE06 single points in our DFT code, with a search for lower electronic states (96 atoms): 32 s on one H200."]}